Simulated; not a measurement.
{"formula": "Mg12Pd6Ga", "space_group": "R-3", "property": "plasma frequency and Fermi velocity", "method": {"name": "r²SCAN", "program": "The DFT code and BoltzTraP2 26.3.1", "known_error": "In our tests on 28 metals, its plasma frequencies missed the measured ones by 13% in the median and were mostly too high, most of all in the magnets Fe and FeSn, at 1.7 and 2.6 times the measured."}, "notes": ["BoltzTraP2 interpolated the bands from 2256 irreducible k-points. The sums over the Fermi surface are at 300 K, without spin–orbit coupling. The plasma frequency is Drude's, unscreened. All electrons are taken to have one mean free path λ, which isn't calculated. Correlations that make electrons heavier are left out."], "structure": {"cell": {"a": 9.796, "c": 12.284}, "sites": [["Mg", "18f", 0.0278, 0.1921, 0.8247], ["Mg", "18f", 0.0536, 0.8353, 0.4105], ["Pd", "18f", 0.0261, 0.4301, 0.7102], ["Ga", "3a", 0, 0, 0]], "relaxed_in": "r²SCAN", "starting_structure": "a calculated one from the Alexandria database"}, "values": {"plasma_frequency_eV": 4.52, "rms_fermi_velocity_1e5_m_per_s": 6.16, "resistivity_times_mean_free_path_1e-16_ohm_m2": 15.7, "lowest_plasma_frequency_eV": 4.43, "highest_plasma_frequency_eV": 4.56, "resistivity_times_mean_free_path_along_best_axis_1e-16_ohm_m2": 15.4, "resistivity_times_mean_free_path_along_worst_axis_1e-16_ohm_m2": 16.5}, "ground_state": {"method": "r²SCAN", "program": "dft", "energy_above_hull_meV_per_atom": 76, "magnetic_order": "none"}, "notes_on_the_results": {"notes": ["The plasma frequency is 4.56 eV in the ab plane and 4.43 along c, with a root mean square of 4.52. On their own k-mesh, these sums have 0.37 states per eV and atom at the Fermi level.", "The resistivity times λ is 15.4 × 10⁻¹⁶ Ω m² in the ab plane and 16.5 along c, with a harmonic mean of 15.7."]}, "run_times": {"this_property": ["r²SCAN single point with band energies, 11 runs (19 atoms, 128 k-points): from 29 s (bands at 46 k-points) to 1.7 min (bands at 892 k-points) on 16 vCPUs (Intel Xeon), summing to 11 min.", "BoltzTraP2, band interpolation and Boltzmann transport, 5 runs (19 atoms, 11 bands): from 4 s (46 irreducible k-points) to 39 s (2,256 irreducible k-points) on 4 vCPUs (AMD EPYC), summing to 66 s.", "Together these used 3.1 vCPU-hours."]}}